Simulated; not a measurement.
{"formula": "Na15Sn4", "space_group": "I-43d", "property": "plasma frequency and Fermi velocity", "method": {"name": "r²SCAN", "program": "The DFT code and BoltzTraP2 26.3.1", "known_error": "In our tests on 28 metals, its plasma frequencies missed the measured ones by 13% in the median and were mostly too high, most of all in the magnets Fe and FeSn, at 1.7 and 2.6 times the measured."}, "notes": ["BoltzTraP2 interpolated the bands from 70 irreducible k-points. The sums over the Fermi surface are at 300 K, without spin–orbit coupling. The plasma frequency is Drude's, unscreened. All electrons are taken to have one mean free path λ, which isn't calculated. Correlations that make electrons heavier are left out."], "structure": {"cell": {"a": 13.066}, "sites": [["Na", "12a", 0.375, 0, 0.25], ["Na", "48e", 0.039, 0.3755, 0.151], ["Sn", "16c", 0.2078, 0.2078, 0.2078]], "relaxed_in": "r²SCAN", "starting_structure": "a measured one from the Crystallography Open Database"}, "values": {"plasma_frequency_eV": 1.01, "rms_fermi_velocity_1e5_m_per_s": 1.35, "resistivity_times_mean_free_path_1e-16_ohm_m2": 73.0}, "ground_state": {"method": "r²SCAN", "program": "dft", "energy_above_hull_meV_per_atom": 0, "magnetic_order": "none"}, "notes_on_the_results": {"notes": ["On their own k-mesh, these sums have 0.62 states per eV and atom at the Fermi level."]}, "run_times": {"this_property": ["r²SCAN single point with band energies, 11 runs (38 atoms, 4×4×4 k-mesh): from 26 s (bands at 8 k-points) to 7.3 min (bands at 320 k-points) on 16 vCPUs (Intel Xeon), summing to 28 min.", "BoltzTraP2, band interpolation and Boltzmann transport, 4 runs (38 atoms, 11 bands): from 2 s (16 irreducible k-points) to 3 s (8 irreducible k-points) on 4 vCPUs (AMD EPYC), summing to 9 s.", "Together these used 7.5 vCPU-hours."]}}